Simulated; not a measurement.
{"formula": "ScSn", "space_group": "I4_1/amd", "property": "optical response and colour of a metal", "method": {"name": "r²SCAN", "program": "dft", "known_error": "In our tests on 21 metals, its reflectance near 633 nm missed the measured one by 4 percentage points in the median, but by 19 to 28 in copper, TiN and AuAl₂, and in an earlier test by 38 in VN."}, "notes": ["The spectrum is that of independent particles, without local fields or spin–orbit coupling. The free electrons' damping isn't calculated, but taken as 0.1 eV. The transitions between bands are smeared by 0.1 eV, and their lifetimes, which would smooth peaks and dips, are left out.", "A reflectance is a flat surface's at normal incidence, and the colour is that of its mirror reflection in daylight. They and ε are means over polarisations. The film is free-standing and has that mean ε, and the sunlight is AM1.5G. The sphere is far smaller than the wavelength, and a value for a range is a mean over photon energy.", "The lowest plasmon is taken as the first energy at which ε₁ rises through zero with an ε₂ under 2, or under 5 if that zero is sharp. The strongest peak of energy loss can lie far higher. Over 8 eV ε₁ often grazes zero, so the plasmon can be many eV wide, and another zero could have counted. Its energy hasn't been tested against measurement."], "caution": "The crystal's structure or ground state is in some doubt; see the notes after the results.", "values": {"unscreened_plasma_energy_of_free_electrons_eV": 3.11, "least_unscreened_plasma_energy_over_polarisations_eV": 2.77, "polarisation_of_plasmon_and_onset": "across c", "lowest_plasmon_eV": 14.69, "interband_onset_eV": null, "reflectance_percent": {"450 nm": 55, "550 nm": 52, "633 nm": 53, "650 nm": 53}, "permittivity_at_633_nm": {"ε1": 7.0, "ε2": 26}, "interband_ε2": {"0.5 eV": 26, "0.75 eV": 28, "1 eV": 22, "1.25 eV": 22, "1.5 eV": 24, "2 eV": 26, "3 eV": 20, "5 eV": 9.3}, "colour_CIELAB": {"L*": 78, "a*": 0, "b*": -2, "C*": 2}, "sunlight_absorbed_by_an_opaque_piece_percent": 46, "daylight_through_a_10_nm_film_percent": 18, "width_of_hyperbolic_range_eV": 0.0, "absorption_of_a_small_sphere_in_water_um2_per_um3": {"400 to 700 nm": 10, "700 to 1350 nm": 4.4}, "mean_interband_ε2_from_800_to_2500_nm": 24}, "structure": {"origin_choice": 2, "cell": {"a": 4.219, "c": 10.188}, "sites": [["Sc", "4a", 0, 0.75, 0.125], ["Sn", "4b", 0, 0.25, 0.375]], "relaxed_in": "r²SCAN", "starting_structure": "a guess, made by putting other elements into another crystal's structure, and relaxing or resizing it with learned potentials"}, "ground_state": {"method": "r²SCAN", "program": "dft", "energy_above_hull_meV_per_atom": 0, "magnetic_order": "none"}, "notes_on_the_results": {"notes": ["The free electrons' plasma energy is 3.11 eV (3.3 across c and 2.8 along c). The plasmon is given for light polarised across c, where the crystal conducts best. That polarisation's ε₁ first rises through zero at 0.57 eV, but with an ε₂ of 34 that is too damped to count as a plasmon. The lowest zero that is sharp, or has little loss, is the plasmon at 14.69 eV.", "Up to 8 eV, the mean ε₂ of the transitions between bands has a local peak of 27 at 1.8 eV. For light polarised across c, the ε₂ of the transitions between bands is already over 1 at 0.3 eV, the lowest energy that is looked at, so no onset is given. A clear window, in which it stays under 1 just above the plasmon, is looked for only where the plasmon lies under 5 eV.", "At 633 nm, by axis, ε is 7.7 + 19i across c and 5.5 + 41i along c. Depending on the polarisation, it reflects 48% across c and 63% along c, a contrast of 15 points.", "The absorption of a small sphere of it in water has no strong, clear peak between 0.5 and 5 eV, but rises to 59 μm² per μm³ by 5 eV. The sphere's plasmon needs ε₁ near −3.5 and a small ε₂.", "From 2.29 eV to 3.21 eV, ε₁ is negative for one polarisation and positive for another, and that is the widest of several such stretches. But to count as hyperbolic it has to be larger in size than ε₂ in both, and no such range is 0.05 eV wide. Within that stretch it comes nearest at 2.64 eV, where ε is 4.8 + 19i across c and −7.3 + 29i along c.", "The remaining notes are on the crystal's structure and ground state.", "Learned potentials relaxed some other structures of this formula and put them higher, and DFT didn't calculate them, so one may still be lower."]}, "run_times": {"this_property": ["r²SCAN single point with independent-particle optics (4 atoms, 600 k-points, 37 empty bands): 2.2 min on 4 vCPUs (AMD EPYC)."]}}